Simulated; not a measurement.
{"formula": "CsFeTiSe3", "space_group": "P2_1/m", "property": "orbital make-up of the electronic states", "method": {"name": "r²SCAN+rVV10, with Löwdin's projections of the states", "program": "our DFT code", "known_error": "In our tests on 61 crystals, our DFT code and VASP agreed within 0.05 eV on a centre and 1 point on a share nine times in ten, but another choice of orbitals often changes a share by 10 to 60% of itself, and typically moves a centre by 0.1 eV, or by 0.3 for an early metal's d and 0.7 for a metal's p."}, "notes": ["Our DFT code projects the states on free atoms' orbitals, made orthogonal by Löwdin's method, and our own script averages over energy, so counts and shares are approximate.", "A shell's centre is the mean energy of the middle 80% of its filled states, over all its element's atoms, and its marks are the means around their 10% and 90% points. Its count includes its share of the bonds, so a formally empty shell has one too.", "Energies are from the Fermi level, and states are counted down to −12 eV, or −17 for Cs 5p, Ti 3d and Se 4p. A shell may have gaps between its marks, so its centre is a mean and needn't be a level. Weight in a distant band can pull a mark far out, and the centre too.", "Densities of states are of both spins, and are converged to about 5%, except beside narrow peaks and in dips. Those at the Fermi level are averaged over about 0.1 eV, so beside a steep edge they take in its tail.", "The empty d shell of Cs isn't projected on, though those of Ca, Sr and Ba are. So the other atoms' figures take in part of that weight, and can read up to about a fifth higher than they would beside one of those three.", "The rest of the states lies in shells that aren't named, such as most elements' outer s, or in no orbital, as between the atoms. Most metals' empty p shells aren't projected on, so their neighbours' counts and shares take in part of that weight.", "These states are calculated without spin–orbit coupling, which would split Cs 5p and Se 4p.", "The remaining notes are on the crystal's structure and ground state.", "Without a U, r²SCAN+rVV10 can turn an insulating sulfide or selenide with moments into a metal, as r²SCAN did GaV₄S₈ in our tests, though most such metals had no gap in HSE06 either.", "r²SCAN+rVV10 can give a metal moments that are too large, or that the real one lacks, and can choose the wrong order.", "r²SCAN puts the magnetic metals Cr, Fe and Co too low in energy beside many of their compounds, so this crystal's energy above the hull may be too high."], "caution": "The crystal's structure or ground state is in some doubt; see the notes after the results.", "structure": {"cell": {"a": 9.271, "b": 3.788, "c": 10.038, "beta": 118.02}, "sites": [["Cs", "2e", 0.0262, 0.25, 0.2544], ["Fe", "2e", 0.5211, 0.25, 0.5951], ["Ti", "2e", 0.4759, 0.25, 0.1405], ["Se", "2e", 0.33, 0.25, 0.8546], ["Se", "2e", 0.668, 0.25, 0.4417], ["Se", "2e", 0.7199, 0.25, 0.8571]], "relaxed_in": "r²SCAN+rVV10", "starting_structure": "a calculated one from the Alexandria database"}, "values": {"filled_shells": {"Cs 5p": {"electrons_per_atom": 6.0, "centre_eV": -9.54, "lower_mark_eV": -10.1, "upper_mark_eV": -9.0}, "Fe 3d": {"electrons_per_atom": 6.5, "centre_eV": -3.28, "lower_mark_eV": -5.1, "upper_mark_eV": -0.8}, "Ti 3d": {"electrons_per_atom": 2.7, "centre_eV": -2.7, "lower_mark_eV": -6.6, "upper_mark_eV": -0.3}, "Se 4p": {"electrons_per_atom": 4.8, "centre_eV": -3.51, "lower_mark_eV": -5.3, "upper_mark_eV": -1.7}}, "states_at_the_fermi_level_per_eV_per_atom": 0.27, "mean_states_per_eV_per_atom_in_ranges_from_the_fermi_level": {"−1.5 to 0 eV": 0.37, "−0.3 to 0 eV": 0.28, "0 to 0.3 eV": 0.41, "0 to 1.5 eV": 0.7}, "shares_at_the_fermi_level_percent": {"Ti 3d": 50, "Fe 3d": 33, "Se 4p": 11, "the rest": 6}, "states_at_the_fermi_level_per_eV_per_atom_of_its_element": {"Fe 3d": 0.53, "Ti 3d": 0.79, "Se 4p": 0.058}}, "ground_state": {"method": "r²SCAN+rVV10", "program": "our DFT code", "energy_above_hull_meV_per_atom": 31, "magnetic_order": "ferrimagnetic", "kind_of_order_is_decided_in_this_method": false}, "notes_on_the_results": {"notes": ["Within 1.5 eV of the Fermi level the density of states, per eV and atom and averaged over about 0.1 eV, is highest (1.11) at +1.35 eV. Within 1.5 eV of the Fermi level it is lowest (0.20) at −0.75 eV.", "The remaining notes are on the crystal's structure and ground state.", "The magnetic order is undecided, since the lowest states are too close to rank with confidence."]}, "run_times": {"this_property": ["Our DFT code, r²SCAN+rVV10 single point with density of states (12 atoms, 180 k-points, 1,088-point k-mesh for the density of states, spin-polarised): 2.2 min on 16 vCPUs (Intel Xeon)."]}}